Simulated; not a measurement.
{"formula": "BaMo(PO4)2", "space_group": "C2/m", "property": "magnetic ordering temperature, exchange couplings and magnons", "method": {"name": "r²SCAN+U (U = 2.7 eV on Mo) fit to collinear orders' energies, with a classical Monte Carlo", "program": "The DFT code and UppASD 6.0.2", "known_error": "On oxides and fluorides with a U it was mostly too low, and came within a quarter of the measured ordering temperature for 7 of 9 in our first test but only 1 of 11 in a second, where it gave 0.1 to 2 times the measured one, and it was far too high for a ferromagnetic iodide."}, "notes": ["The couplings are from the energies of collinear orders, with the relaxed crystal held. 10 runs were made, in cells of up to 24 atoms. The k-meshes have 30 to 45 points.", "The Curie–Weiss temperature is much rougher than an ordering temperature, and can have the wrong sign where couplings compete.", "A coupling's neighbours are the number of such pairs that an atom of its first site has, on average.", "With the same couplings, quantum spins S would have mean-field and Curie–Weiss temperatures (S + 1)/S times as large as these classical ones.", "With a U the couplings and magnons may still be too strong. Classical spins order too low, which can hide that in the temperature.", "The remaining notes are on the crystal's structure and ground state.", "The gap in r²SCAN+U may be too narrow, but a U on Mo or W can also open a gap in a crystal that is really a metal.", "r²SCAN+U can choose the wrong magnetic order, or give one to a crystal that really has none."], "caution": "Some of these results are doubtful; see the notes after them.", "structure": {"cell": {"a": 8.18, "b": 5.314, "c": 7.854, "beta": 95.15}, "sites": [["Ba", "2a", 0, 0, 0], ["Mo", "2c", 0, 0, 0.5], ["P", "4i", 0.3725, 0, 0.7104], ["O", "4i", 0.2378, 0, 0.5592], ["O", "4i", 0.3125, 0, 0.8868], ["O", "8j", 0.0218, 0.2619, 0.3102]], "relaxed_in": "r²SCAN+U (U = 2.7 eV on Mo)", "starting_structure": "a measured one from the Crystallography Open Database"}, "values": {"neel_temperature_K": null, "mean_field_temperature_K": 26, "curie_weiss_temperature_K": -28, "model_keeps_the_order": true, "magnon_bandwidth_meV": 6.9, "fastest_magnon_speed_km_per_s": 5.4, "mean_spins_with_what_they_induce_μB": {"Mo": 2.0}, "chief_couplings": [{"pair": "Mo–Mo", "distance_Å": 4.88, "neighbours": 4, "spins": "half opposed", "J_meV": -0.12}, {"pair": "Mo–Mo", "distance_Å": 5.31, "neighbours": 2, "spins": "opposed", "J_meV": -3.27}, {"pair": "Mo–Mo", "distance_Å": 7.85, "neighbours": 2, "spins": "opposed", "J_meV": -0.04}]}, "measured": ["The measured magnetic order is antiferromagnetic, in a stripe pattern within the planes, at 1.5 K, by neutron diffraction, on a powder (Hembacher et al., arXiv:1806.09314, 2018).", "The measured Néel temperature is 21.2 K, by neutron diffraction, on a powder (Hembacher et al., arXiv:1806.09314, 2018).", "The measured Weiss temperature is −111 ± 11 K, from the magnetic susceptibility, on a polycrystal (Hembacher et al., arXiv:1806.09314, 2018).", "A real order can be non-collinear, or repeat over a longer distance than any of the few arrangements that are calculated.", "A measured Weiss temperature is the intercept of a fit, and depends on the range that is fitted and on the crystal field as well as on the exchange.", "Measured: Curie-Weiss temperature -111 K (give or take 11, from the magnetic susceptibility, on a polycrystal)."], "ground_state": {"method": "r²SCAN+U", "program": "dft", "energy_above_hull_meV_per_atom": 0, "magnetic_order": "antiferromagnetic"}, "notes_on_the_results": {"notes": ["They are fitted to E = −Σ J e·e over pairs of unit vectors, so a positive J favours parallel spins. There are 4 couplings, out to 8.9 Å, which take in those of longer bonds. Of the couplings, 1 is too small to tell from none, and taken as none. The fit has no separate term for one bond within that reach. The fit misses the energies by 0.01 meV per spin, where those energies span 6.9 meV per spin.", "All of one atom's couplings add up to: Mo +6.62 meV. In such a sum each counts as positive where it favours this order. In the model, parallel spins lie 6.9 meV per spin above this order, with the structure held.", "In the model this order is stable against every small turn, so no spiral, canting or other order lies lower.", "In a classical Monte Carlo (UppASD) it orders at 3.0 K, against 26 K in mean field. In one direction the order has next to no stiffness, so the Monte Carlo's figure depends much on the shape of the sample that was simulated, and isn't given as a value.", "The magnons are from linear spin-wave theory without anisotropy. The long waves' speed in the slowest direction couldn't be settled."]}, "run_times": {"this_property": ["r²SCAN+U single point, 8 runs (24 atoms, spin-polarised): from 19 s to 72 s (both of those: 36 k-points) on 16 vCPUs, summing to 5.2 min.", "r²SCAN+U single point, 2 runs (24 atoms, 30 k-points, spin-polarised): 87 s to 2.1 min each on 4 vCPUs (Intel Xeon).", "UppASD, classical Heisenberg Monte Carlo temperature scan with the model's ground state and spin waves (2 spins and 8 couplings per cell, supercells of some thousands of spins): 22 s on 16 vCPUs (AMD EPYC).", "Together these used 1.7 vCPU-hours."]}}